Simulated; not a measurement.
{"formula": "K3LiSe2", "space_group": "Ibam", "property": "relaxed structure and formation energy", "method": {"name": "r²SCAN+rVV10", "program": "dft"}, "notes": ["A learned potential took the relaxation's first steps, and DFT finished it. No distortion of lower symmetry was looked for, except any that an order of spins or orbitals brings, so the crystal may be unstable against one.", "The hull is built from a list of measured and predicted phases of these elements, in the same method. Most of those were relaxed by a learned potential and then loosely by DFT, which in a few left the potential's cell as it was.", "A label such as K1 counts that element's sites, in the structure's order.", "The formation energy is relative to bcc K, bcc Li and trigonal Se.", "Our list of phases has no other structure of this formula, so none was compared.", "The gap in r²SCAN+rVV10 is typically 20 to 30% too narrow, by our tests."], "values": {"formation_energy_eV_per_atom": -1.294, "energy_above_hull_meV_per_atom": 59, "cohesive_energy_eV_per_atom": 2.93, "band_gap_eV": 2.5, "gap_is_direct": false, "least_direct_gap_eV": 2.52, "density_g_per_cm3": 2.6, "volume_Å3_per_atom": 30.07, "magnetic_order": "none", "dimensions_of_bonding": 3, "is_polar": false, "nearest_neighbours_Å": {"Li–Se": 2.7, "K–Se": 3.18}, "neighbours": {"K1": "4 Se at 3.18 Å [KSe₄, with angles of 87, 117 and 126°]", "K2": "4 Se (1 at 3.21, 1 at 3.25 and 2 at 3.46 Å) and 2 Li at 3.33 Å [KSe₄, with angles of 86, 106, 123 and 145°; 1 more Se at 3.94 Å]", "Li": "4 Se at 2.70 Å [LiSe₄ tetrahedron, angles 104 to 115°]", "Se": "2 Li at 2.70 Å (76° apart) and 6 K at 3.18 to 3.46 Å"}, "shortest_distances_of_other_pairs_Å": {"K–K": 3.3, "Li–Li": 3.3}, "lowest_mixture_of_other_formulas": [{"formula": "K2Se", "space_group": "Fm-3m", "share_of_atoms": 0.5, "formation_energy_eV_per_atom": -1.292, "structure_is_from": "the Materials Project"}, {"formula": "KLiSe", "space_group": "P4/nmm", "share_of_atoms": 0.5, "formation_energy_eV_per_atom": -1.415, "structure_is_from": "the Materials Project"}], "energy_above_that_mixture_meV_per_atom": 59}, "structure": {"cell": {"a": 7.716, "b": 14.154, "c": 6.608}, "sites": [["K", "4a", 0, 0, 0.25], ["K", "8j", 0.1913, 0.3245, 0], ["Li", "4b", 0.5, 0, 0.25], ["Se", "8j", 0.2021, 0.6027, 0]], "relaxed_in": "r²SCAN+rVV10", "before_relaxation": {"source": "a calculated one from the Alexandria database", "space_group": "Ibam", "cell": {"a": 7.91, "b": 14.31, "c": 6.697}, "sites": [["K", "4a", 0, 0, 0.25], ["K", "8j", 0.181, 0.3221, 0], ["Li", "4b", 0.5, 0, 0.25], ["Se", "8j", 0.2019, 0.6015, 0]]}}, "notes_on_the_results": {"notes": ["Through its 4 Se, Li shares edges with 2 Li. That count leaves out K.", "No moments survive from a start with parallel spins.", "The band gap is indirect, from the zone-boundary point k = (0.5, 0.5, 0) to Γ. The least direct gap lies at Γ. Here k is in the reciprocal axes of the conventional cell."], "on_the_method": {"known_error": "On compounds with a large volume per atom in our tests, it missed measured formation enthalpies by 0.06 eV per atom and volumes by 1.7% on average. Its competing phases and elements may have used any of our builds. Put on one zero, their energies agreed within 0.13 meV per atom in nine of ten, but about one magnetic run in fifty ended in another state."}}, "run_times": {"relaxation_and_ground_state": ["The learned potential PET-MAD, first guess at the structure, which DFT may not use (12 atoms): 11 s on 4 vCPUs (AMD EPYC).", "r²SCAN+rVV10 single point, 2 runs (12 atoms): 17 s (120 k-points) and 26 s (32 k-points, spin-polarised) on 4 vCPUs (Intel Xeon).", "r²SCAN+rVV10 relaxation (12 atoms, 32 k-points, 5 steps): 10 s on 16 vCPUs (Intel Xeon).", "r²SCAN+rVV10 single point with band energies (12 atoms, 32 k-points, bands at 61 k-points): 16 s on 16 vCPUs (Intel Xeon).", "r²SCAN+rVV10 single point with band energies (12 atoms, 32 k-points, bands at 28 k-points): 26 s on 4 vCPUs (Intel Xeon).", "Together these used 12 vCPU-minutes."]}}